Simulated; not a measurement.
{"formula": "MgTe2O5", "space_group": "Pbcn", "property": "Seebeck coefficient against doping and temperature", "of": {"carriers": "holes"}, "method": {"name": "Boltzmann equation at a constant relaxation time, on r²SCAN's bands with spin–orbit coupling", "program": "The DFT code and BoltzTraP2 26.3.1", "known_error": "In our only tests with gaps over 1 eV in r²SCAN, on three oxides and TiCoSb, whose gaps reach 2.2 eV, it fell short of all 14 measured coefficients, typically by a third. Our checks add no k-points between the lines that a note describes, so a value can occasionally be off by several times what they show, above all where many bands cross near an edge, as in a supercell."}, "notes": ["Each mass is that of one parabolic band with as many holes and the same conductivity or Seebeck coefficient.", "The values without an axis are for grains of all orientations side by side.", "While one sign of carrier conducts, the coefficient depends on how the relaxation time changes with energy, and not on its length. The second set of values has scattering in proportion to the density of states, which in doped crystals missed measurements by more, nearly always falling short, and sometimes had the wrong sign.", "The highest power factor is sought among the dopings of 10¹⁷ to 10²¹ per cm³ that give the coefficient the carriers' own sign, and leave the Fermi level within 0.5 eV of the gap.", "Doping only moves the Fermi level in the static crystal's bands, which is crude at 10²¹ per cm³. Phonon drag and polarons are left out, and whether the crystal can be so doped or so heated isn't calculated.", "The remaining notes are on the crystal's structure and ground state.", "The gap in r²SCAN is typically 20 to 30% too narrow, by our tests."], "structure": {"cell": {"a": 7.291, "b": 10.697, "c": 5.988}, "sites": [["Mg", "4c", 0, 0.0574, 0.25], ["Te", "8d", 0.1347, 0.3455, 0.009], ["O", "4c", 0, 0.4372, 0.25], ["O", "8d", 0.1485, 0.066, 0.5504], ["O", "8d", 0.1897, 0.2051, 0.1832]], "relaxed_in": "r²SCAN", "starting_structure": "a measured one from the Crystallography Open Database"}, "values": {"net_doping_per_cm3": [1e+18, 1e+19, 1e+20, 1e+21], "seebeck_coefficient_microvolt_per_K": {"300 K": [468, 274, 106, 25], "600 K": [559, 362, 176, 51], "900 K": [612, 415, 223, 75]}, "seebeck_coefficient_with_scattering_by_density_of_states_microvolt_per_K": {"300 K": [422, 229, 73, 6], "600 K": [509, 312, 131, 16], "900 K": [559, 361, 172, 30]}, "seebeck_coefficient_by_axis_microvolt_per_K": {"a": {"300 K": [469, 274, 107, 28], "600 K": [562, 365, 180, 59], "900 K": [620, 422, 232, 86]}, "b": {"300 K": [468, 273, 105, 15], "600 K": [554, 357, 169, 30], "900 K": [600, 402, 208, 45]}, "c": {"300 K": [469, 274, 106, 27], "600 K": [560, 363, 177, 54], "900 K": [614, 416, 225, 79]}}, "conductivity_over_relaxation_time_1e18_per_ohm_m_s": {"300 K": [0.041, 0.41, 4.0, 31], "600 K": [0.039, 0.39, 3.8, 30], "900 K": [0.037, 0.37, 3.6, 29]}, "conductivity_over_relaxation_time_by_axis_1e18_per_ohm_m_s": {"a": {"300 K": [0.018, 0.18, 1.8, 16], "600 K": [0.018, 0.17, 1.7, 15], "900 K": [0.017, 0.17, 1.7, 15]}, "b": {"300 K": [0.025, 0.25, 2.4, 14], "600 K": [0.023, 0.23, 2.2, 13], "900 K": [0.021, 0.21, 2.0, 13]}, "c": {"300 K": [0.081, 0.81, 7.8, 62], "600 K": [0.077, 0.77, 7.5, 61], "900 K": [0.073, 0.73, 7.2, 59]}}, "fermi_level_below_the_valence_band_top_eV": {"300 K": [-0.08, -0.01, 0.09, 0.38], "600 K": [-0.21, -0.09, 0.06, 0.38], "900 K": [-0.36, -0.18, 0.02, 0.36]}, "conductivity_mass_in_electron_masses": {"300 K": [0.68, 0.68, 0.71, 0.92], "600 K": [0.71, 0.72, 0.74, 0.94], "900 K": [0.76, 0.76, 0.78, 0.97]}, "seebeck_mass_in_electron_masses": {"300 K": [0.82, 0.82, 0.83, 0.84], "600 K": [0.83, 0.83, 0.84, 0.86], "900 K": [0.84, 0.84, 0.84, 0.86]}, "highest_power_factor_over_relaxation_time_1e10_W_per_m_K2_s": {"300 K": 4.6, "600 K": 12, "900 K": 21}, "doping_at_that_power_factor_per_cm3": {"300 K": 7e+19, "600 K": 2e+20, "900 K": 3e+20}, "seebeck_coefficient_at_that_power_factor_microvolt_per_K": {"300 K": 130, "600 K": 141, "900 K": 147}, "gap_of_these_bands_eV": 2.69}, "ground_state": {"method": "r²SCAN", "program": "dft", "energy_above_hull_meV_per_atom": 10, "magnetic_order": "none"}, "notes_on_the_results": {"notes": ["The bands have a gap of 2.69 eV, against a gap of 2.74 eV without spin–orbit coupling.", "Within 0.3 eV of their top, the valence bands have maxima at Γ (one valley).", "The sums count the calculated bands' states within 1.2 eV of the band edges, with BoltzTraP2's limit on the Fermi function's argument (fd._FD_XMAX) set to 60. For the second set, our script finds the mean squared velocity at each energy in bins of 0.005 meV, on up to eight randomly shifted k-meshes.", "BoltzTraP2 interpolated the bands from 558 k-points that symmetry leaves distinct, and misses further points near the edges by about 2 meV. The crystal's lattice planes lie up to 10.7 Å apart, so each k-point near a band edge was put on a line of 16 across the zone, at right angles to those planes. As a check, the sums were repeated with lines of half as many, and with a Fourier series that is smoother from one line to the next, each time with other random shifts. That changes the given tables of Seebeck coefficients and conductivities by 2% or less, with a coefficient's size taken as at least 86 μV/K and at most 500."]}, "run_times": {"this_property": ["r²SCAN+SOC single point with band energies, 3 runs (32 atoms, 24 k-points): from 22 s (bands at 24 k-points) to 83 s (bands at 77 k-points) on 16 vCPUs (AMD EPYC), summing to 3.1 min.", "r²SCAN+SOC single point with band energies, 3 runs (32 atoms, 24 k-points): from 2.5 min (bands at 139 k-points) to 4.0 min (bands at 140 k-points) on 16 vCPUs (Intel Xeon), summing to 9.2 min.", "BoltzTraP2, band interpolation and Boltzmann transport, 3 runs (32 atoms, 10 bands): from 11 s (297 irreducible k-points) to 14 s (558 irreducible k-points) on 4 vCPUs (Intel Xeon), summing to 38 s.", "BoltzTraP2, band interpolation and search for valleys (32 atoms, 10 bands, 146 irreducible k-points): 2 s on 4 vCPUs (AMD EPYC).", "Together these used 3.3 vCPU-hours."]}}